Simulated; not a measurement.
{"formula": "La2Rh4Sn3Sb", "space_group": "P-4m2", "property": "Mössbauer parameters", "of": {"nucleus": "119Sn"}, "method": {"name": "r²SCAN", "program": "dft", "known_error": "In our tests its isomer shifts missed 27 measured ones by 0.12 mm/s on average, and its splittings were typically a quarter off, and too large for tin(II)."}, "notes": ["The parameters are for atoms at rest. Velocities are for the γ ray of 23.87 keV. The splitting has the sign of eQVzz, for the excited level's tabulated quadrupole moment Q of −132 mb (Stone, IAEA, INDC(NDS)-0833, 2021). A site's number counts its element's sites in the structure's order.", "The isomer shift is against CaSnO₃ or SnO₂, from the density at the nucleus by a straight line that is fitted to the measured shifts of 27 sites. How well it ranks similar crystals hasn't been tested.", "Spin–orbit coupling is left out, which can move the gradients at and beside Sn and Sb. In our tests it moved some heavy elements' by next to nothing, and Bi's in Bi₂Se₃ by over half."], "structure": {"cell": {"a": 4.553, "c": 10.537}, "sites": [["La", "2g", 0, 0.5, 0.2496], ["Rh", "1a", 0, 0, 0], ["Rh", "1b", 0.5, 0.5, 0], ["Rh", "2g", 0, 0.5, 0.6251], ["Sn", "1c", 0.5, 0.5, 0.5], ["Sn", "2g", 0, 0.5, 0.8724], ["Sb", "1d", 0, 0, 0.5]], "relaxed_in": "r²SCAN", "starting_structure": "a calculated one from the Alexandria database"}, "values": {"sites": {"Sn1": {"isomer_shift_mm_per_s": 1.7, "quadrupole_splitting_mm_per_s": 1.15, "Vzz_1e21_V_per_m2": -13.9, "asymmetry": 0, "Vzz_axis": "along c"}, "Sn2": {"isomer_shift_mm_per_s": 1.67, "quadrupole_splitting_mm_per_s": 0.5, "Vzz_1e21_V_per_m2": -5.98, "asymmetry": 0.05, "Vzz_axis": "along c (towards a neighbouring Rh)"}}, "mean_isomer_shift_mm_per_s": 1.68}, "ground_state": {"method": "r²SCAN", "program": "dft", "energy_above_hull_meV_per_atom": 22, "magnetic_order": "none"}, "notes_on_the_results": {"notes": ["By Löwdin's projections, Sn1's valence shell holds 1.36 s and 2.71 p electrons, of which the p orbital along the axis of Vzz holds 1.04 electrons, and the two across it 0.84 each on average; Sn2's valence shell holds 1.35 s and 2.81 p electrons, of which the p orbital along the axis of Vzz holds 0.97 electrons, and the two across it 0.92 each on average. These counts move charge from anions to cations, so they compare only between sites with like neighbours, and to about 0.03 electron. In our tests such counts followed large changes of a gradient, but not always those of about 10%. In a few test crystals an s electron was worth about +3.6 mm/s of shift, and a p electron −0.4."]}, "run_times": {"this_property": ["r²SCAN single point with electric field gradients (10 atoms, 1,800 k-points): 34 s on 16 vCPUs (AMD EPYC).", "r²SCAN single point with electric field gradients (10 atoms, 800 k-points): 76 s on 4 vCPUs (Intel Xeon).", "r²SCAN single point (10 atoms, 384 k-points): 65 s on 4 vCPUs (Intel Xeon).", "Together these used 18 vCPU-minutes."]}}